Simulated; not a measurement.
{"formula": "Ca2MnRh3As4", "space_group": "P-4m2", "property": "band gap", "method": {"name": "HSE06, without phonons or spin–orbit coupling", "program": "dft", "known_error": "In our tests HSE06 closed several narrow gaps, of up to 0.3 eV, and an optical one of 0.75 eV. A zero can also be false where the real crystal has a lower symmetry."}, "notes": ["The run keeps the crystal's symmetry, so it could miss a gap that needs orbitals or charges to order.", "The remaining notes are on the crystal's structure and ground state.", "r²SCAN can give a metal moments that are too large, or that the real one lacks, and can choose the wrong order."], "caution": "The crystal's structure or ground state is in some doubt; see the notes after the results.", "values": {"band_gap_eV": 0.0}, "structure": {"cell": {"a": 4.237, "c": 10.195}, "sites": [["Ca", "2g", 0, 0.5, 0.2569], ["Mn", "1a", 0, 0, 0], ["Rh", "1b", 0.5, 0.5, 0], ["Rh", "2g", 0, 0.5, 0.6182], ["As", "1c", 0.5, 0.5, 0.5], ["As", "1d", 0, 0, 0.5], ["As", "2g", 0, 0.5, 0.8597]], "relaxed_in": "r²SCAN", "starting_structure": "a calculated one from the Alexandria database"}, "ground_state": {"method": "r²SCAN", "program": "dft", "energy_above_hull_meV_per_atom": 89, "band_gap_eV": 0.0, "magnetic_order": "antiferromagnetic"}, "notes_on_the_results": {"notes": ["The remaining notes are on the crystal's structure and ground state.", "In its magnetic order, a distortion strains the crystal by up to 0.3% and shifts atoms by up to 0.02 Å, which is averaged out in the structure that is given."]}, "run_times": {"this_property": ["HSE06 single point with band energies (20 atoms, 56 k-points, bands at 10 k-points, spin-polarised): 2.6 min on 32 vCPUs (AMD EPYC).", "HSE06 single point (20 atoms, 56 k-points, spin-polarised): 2.1 min on 16 vCPUs (AMD EPYC).", "Together these used 2.0 vCPU-hours."]}}